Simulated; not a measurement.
{"formula": "BaCu6P2", "space_group": "P4/mmm", "property": "orbital make-up of the electronic states", "method": {"name": "r²SCAN, with Löwdin's projections of the states", "program": "our DFT code", "known_error": "In our tests on 61 crystals, our DFT code and VASP agreed within 0.05 eV on a centre and 1 point on a share nine times in ten, but another choice of orbitals often changes a share by 10 to 60% of itself, and typically moves a centre by 0.1 eV, or by 0.3 for an early metal's d and 0.7 for a metal's p."}, "notes": ["Our DFT code projects the states on free atoms' orbitals, made orthogonal by Löwdin's method, and our own script averages over energy, so counts and shares are approximate.", "A shell's centre is the mean energy of the middle 80% of its filled states, over all its element's atoms, and its marks are the means around their 10% and 90% points. Its count includes its share of the bonds, so a formally empty shell has one too.", "Energies are from the Fermi level, and states are counted down to −12 eV, or −17 for Ba 5p and P 3p. A shell may have gaps between its marks, so its centre is a mean and needn't be a level. Weight in a distant band can pull a mark far out, and the centre too.", "Densities of states are of both spins, and are converged to about 5%, except beside narrow peaks and in dips. Those at the Fermi level are averaged over about 0.1 eV, so beside a steep edge they take in its tail.", "The rest of the states lies in shells that aren't named, such as most elements' outer s, or in no orbital, as between the atoms. Most metals' empty p shells aren't projected on, so their neighbours' counts and shares take in part of that weight.", "The empty d shell of Ba is projected on for the shares, and not for the counts.", "The d shell of Ba is wide enough to take in part of the neighbours' states, so its weight at the Fermi level can be too high.", "These states are calculated without spin–orbit coupling, which would split Ba 5p."], "structure": {"cell": {"a": 4.054, "c": 8.765}, "sites": [["Ba", "1a", 0, 0, 0], ["Cu", "1b", 0, 0, 0.5], ["Cu", "1d", 0.5, 0.5, 0.5], ["Cu", "4i", 0, 0.5, 0.3319], ["P", "2h", 0.5, 0.5, 0.2111]], "relaxed_in": "r²SCAN", "starting_structure": "a calculated one, made by putting other elements into a structure from the Materials Project or the Crystallography Open Database and relaxing it with the learned potential PET-OMat"}, "values": {"filled_shells": {"Ba 5p": {"electrons_per_atom": 6.0, "centre_eV": -13.77, "lower_mark_eV": -14.2, "upper_mark_eV": -12.8}, "Cu 3d": {"electrons_per_atom": 9.8, "centre_eV": -3.08, "lower_mark_eV": -4.6, "upper_mark_eV": -1.8}, "P 3p": {"electrons_per_atom": 4.4, "centre_eV": -3.56, "lower_mark_eV": -6.1, "upper_mark_eV": -0.7}}, "states_at_the_fermi_level_per_eV_per_atom": 0.29, "mean_states_per_eV_per_atom_in_ranges_from_the_fermi_level": {"−1.5 to 0 eV": 0.48, "−0.3 to 0 eV": 0.38, "0 to 0.3 eV": 0.21, "0 to 1.5 eV": 0.24}, "shares_at_the_fermi_level_percent": {"P 3p": 33, "Cu 3d": 30, "Ba 5d": 8, "the rest": 29}, "states_at_the_fermi_level_per_eV_per_atom_of_its_element": {"Ba 5d": 0.21, "Cu 3d": 0.13, "P 3p": 0.43}}, "ground_state": {"method": "r²SCAN", "program": "our DFT code", "energy_above_hull_meV_per_atom": 2, "magnetic_order": "none"}, "notes_on_the_results": {"notes": ["Within 1.5 eV of the Fermi level the density of states, per eV and atom and averaged over about 0.1 eV, is highest (0.67) at −1.45 eV. Within 1.5 eV of the Fermi level it is lowest (0.17) at +0.40 eV."]}, "run_times": {"this_property": ["Our DFT code, r²SCAN single point with density of states, 2 runs (9 atoms, 324 k-points, 2,048-point k-mesh for the density of states): 13 to 15 s each on 16 vCPUs (AMD EPYC).", "Of these, the runs added for the analysis of the shells (methods run: r²SCAN) used 4.0 vCPU-minutes.", "Of these, the runs added for the analysis of the Fermi level (methods run: r²SCAN) used 3.5 vCPU-minutes.", "A calculation may also rest on runs that weren't added for it."]}}